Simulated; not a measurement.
{"material": "amorphous Ge₃₈Sb₂₂Te₄₀", "family": "selector and phase-change alloys", "design": {"base": "Te", "second": "Ge", "second_percent": 38, "third": "Sb", "third_percent": 22, "fourth": null, "fourth_percent": 0}, "nominal_atomic_percent": {"Ge": 38.0, "Sb": 22.0, "Te": 40.0}, "method": "One cell of this glass, which learned potentials quenched from the melt and DFT then relaxed. One cell's values scatter about the glass's. The melts were cooled under a load, which was chosen to bring six trial glasses near their measured densities. So fast a quench leaves more disorder than a real glass has, and the composition may really crystallise or unmix. VASP then calculated the cells in r²SCAN+rVV10 at one k-point, without spin. A cell counts as relaxed if no force is over 0.15 eV/Å. A learned potential proposes how the ions follow a strain or a field, and directions in which it slides are pinned. That can leave one cell's modulus a fifth too high. The moduli are Voigt's averages, an upper bound. Neighbours are counted within 0.4 Å of the sum of their covalent radii but not across four-membered rings, and their means are over the atoms. The mean bond length averages each kind of bond's median. The formation energy is from the elements' crystals and molecules, whose runs had their own cutoff and k-meshes, with no correction. The electrons' responses are plain r²SCAN's. The spectrum is of independent electrons on a finer mesh, with the empty bands raised by HSE06's shift. Tauc's line is fitted where α is 100,000 to 400,000 per cm. The index is at 1550 nm, from that spectrum alone. The index leaves out the defects' absorption, below the Tauc gap or under 0.25 eV in r²SCAN. A nearly gapless cell's index can be a fifth from the others'.", "check_against_measurements": {"summary": "Against measurements on chalcogenide films and glasses, this method's mean error, and its root-mean-square error in a change, were: density 3% low and 4% (32 cases, and 1 with no value); Young's modulus 14% low and 20% (32 cases); index 7% high and 11% (18 cases); dielectric constant κ 4% high and 24% (8 cases, and 2 with no value); Tauc gap 22% low and 29% (27 cases). Over amorphous materials of all sorts, they were 1% high and 2% for 50 bond lengths, and 1% high and 13% for 53 coordination numbers. Between like materials the Tauc gap did no better than predicting no change. There were too few cases to judge dielectric constant κ. No formation energy or thermal conductivity was compared.", "properties": {"density": {"bar": "met", "least_change_taken_as_resolved": "10%"}, "Young's modulus": {"bar": "missed, with an error in a change of 20%, against a bar of 13% and 44% for predicting no change", "least_change_taken_as_resolved": "22%"}, "refractive index": {"bar": "missed, with an error in a change of 11%, against a bar of 3.5% and 22% for predicting no change", "least_change_taken_as_resolved": "13%"}, "mean bond length": {"bar": "missed, with an error in a change of 2.7% among films, against a bar of 2% and 22% for predicting no change", "least_change_taken_as_resolved": "4%"}, "mean coordination number": {"bar": "missed, with an error in a change of 13% (15% among films), against a bar of 10% and 69% for predicting no change", "least_change_taken_as_resolved": "17%"}}, "failed": {"Tauc gap, between like materials": "an error in a change of 29%, against a bar of 9% and 24% for predicting no change"}}, "atoms_in_the_cell": {"Ge": 38, "Sb": 22, "Te": 40}, "density_g_per_cm3": 5.756, "youngs_modulus_gpa": 34.143, "mean_coordination": 3.08, "mean_bond_length_angstrom": 2.727, "formation_energy_ev_per_atom": 0.074, "bulk_modulus_gpa": 22.834, "shear_modulus_gpa": 13.649, "failures": [], "structure_from_the_learned_potential": {"cubic_cell_side_angstrom": 14.431, "positions_angstrom": {"Ge": [[11.546, 12.551, 11.809], [12.815, 0.029, 1.379], [13.49, 9.398, 12.972], [5.709, 6.363, 11.891], [4.245, 4.76, 13.19], [0.41, 2.911, 2.033], [3.243, 14.222, 6.948], [11.937, 11.5, 7.629], [2.6, 8.124, 12.375], [2.02, 4.063, 3.547], [4.319, 0.941, 12.932], [2.301, 6.281, 2.459], [1.038, 8.626, 14.185], [10.082, 8.388, 3.58], [1.1, 6.696, 8.813], [13.652, 0.737, 7.283], [6.018, 4.504, 3.222], [12.168, 13.468, 6.138], [8.017, 5.639, 11.15], [7.096, 7.556, 8.116], [12.004, 3.745, 0.375], [8.726, 13.265, 9.603], [7.208, 12.488, 14.253], [1.204, 12.681, 4.18], [12.948, 11.938, 9.822], [13.203, 3.178, 7.868], [10.392, 0.07, 12.847], [8.298, 6.532, 0.075], [7.164, 12.374, 11.642], [0.534, 6.508, 0.841], [5.586, 1.394, 4.8], [8.02, 12.397, 6.007], [10.477, 5.305, 8.478], [13.956, 9.774, 10.577], [2.665, 4.382, 5.901], [0.93, 4.468, 7.655], [1.892, 12.843, 12.254], [2.36, 12.494, 8.54]], "Sb": [[5.196, 8.757, 12.976], [1.568, 10.682, 1.405], [10.279, 10.266, 0.216], [8.489, 10.502, 3.584], [7.823, 6.331, 5.828], [13.089, 9.355, 6.535], [1.699, 8.168, 4.212], [7.442, 9.97, 0.908], [9.217, 1.767, 7.108], [6.488, 8.692, 4.638], [4.381, 1.648, 8.606], [3.885, 9.721, 2.903], [0.263, 4.2, 13.994], [13.452, 5.772, 11.706], [12.778, 6.316, 2.301], [13.102, 7.774, 9.059], [1.905, 5.752, 11.192], [12.006, 3.699, 10.25], [1.663, 1.076, 13.087], [5.627, 0.08, 0.738], [7.963, 1.822, 0.525], [3.004, 8.476, 8.149]], "Te": [[10.869, 0.607, 9.081], [1.878, 2.793, 9.474], [10.4, 7.642, 6.075], [5.082, 3.662, 6.653], [9.749, 4.793, 12.942], [6.293, 13.24, 3.751], [0.237, 13.942, 9.499], [9.61, 10.794, 11.912], [12.483, 9.074, 2.761], [1.281, 0.792, 5.474], [6.862, 14.082, 7.879], [8.265, 1.29, 12.022], [12.516, 1.512, 13.247], [9.207, 6.097, 2.577], [5.335, 2.935, 11.607], [8.066, 4.084, 9.012], [2.155, 10.04, 10.624], [4.894, 6.463, 9.315], [7.824, 2.54, 3.794], [4.154, 2.531, 2.701], [4.533, 7.307, 1.523], [12.39, 2.355, 2.837], [14.068, 5.644, 4.738], [13.254, 11.921, 13.743], [3.696, 6.826, 5.695], [3.49, 11.846, 14.179], [11.432, 7.853, 13.429], [9.465, 11.015, 8.137], [4.27, 13.619, 10.98], [9.588, 13.476, 0.752], [1.194, 11.038, 6.519], [1.215, 0.439, 1.412], [9.909, 14.255, 5.064], [8.963, 7.772, 9.984], [6.166, 9.861, 7.189], [4.225, 12.288, 5.327], [6.506, 4.462, 0.496], [12.961, 12.581, 3.792], [11.212, 3.718, 6.204], [5.862, 10.199, 10.665]]}}, "structure_relaxed_by_dft": {"cubic_cell_side_angstrom": 14.488, "positions_angstrom": {"Ge": [[11.542, 12.576, 11.837], [12.938, 0.041, 1.44], [13.514, 9.432, 13.035], [5.707, 6.354, 11.841], [4.211, 4.72, 13.11], [0.426, 2.945, 2.014], [3.326, 14.263, 6.861], [11.999, 11.571, 7.649], [2.605, 8.197, 12.444], [2.01, 3.998, 3.664], [4.382, 0.863, 12.873], [2.279, 6.182, 2.482], [1.005, 8.628, 14.263], [10.125, 8.462, 3.571], [1.076, 6.726, 8.866], [13.676, 0.749, 7.29], [6.052, 4.57, 3.213], [12.237, 13.524, 6.117], [8.051, 5.652, 11.127], [7.098, 7.703, 8.188], [11.86, 3.614, 0.451], [8.913, 13.441, 9.832], [7.232, 12.462, 14.373], [1.217, 12.703, 4.151], [12.986, 11.975, 9.859], [13.348, 3.229, 7.786], [10.436, 0.053, 12.923], [8.232, 6.602, 0.023], [7.409, 12.304, 11.806], [0.494, 6.472, 0.865], [5.462, 1.414, 4.822], [8.018, 12.434, 6.169], [10.654, 5.305, 8.553], [13.947, 9.795, 10.621], [2.748, 4.466, 5.98], [1.024, 4.486, 7.745], [1.79, 12.992, 12.232], [2.358, 12.561, 8.501]], "Sb": [[5.238, 8.72, 13.013], [1.616, 10.699, 1.38], [10.387, 10.3, 0.352], [8.578, 10.627, 3.685], [7.813, 6.468, 5.897], [13.178, 9.428, 6.558], [1.736, 8.195, 4.127], [7.505, 9.996, 1.043], [9.303, 1.821, 7.034], [6.526, 8.862, 4.689], [4.326, 1.592, 8.759], [4.008, 9.658, 2.731], [14.466, 4.231, 13.986], [13.48, 5.867, 11.712], [12.849, 6.343, 2.444], [13.091, 7.82, 9.046], [1.861, 5.854, 11.305], [12.246, 3.625, 10.222], [1.72, 1.14, 13.178], [5.547, 14.46, 0.694], [7.943, 1.773, 0.54], [3.023, 8.499, 8.198]], "Te": [[11.045, 0.693, 8.954], [1.856, 2.752, 9.578], [10.412, 7.621, 6.046], [5.127, 3.653, 6.743], [9.739, 4.851, 12.961], [6.264, 13.352, 3.792], [0.236, 13.964, 9.524], [9.661, 10.717, 12.076], [12.575, 9.118, 2.767], [1.272, 0.721, 5.43], [7.036, 14.246, 8.048], [8.35, 1.297, 12.019], [12.557, 1.528, 13.332], [9.208, 6.191, 2.514], [5.441, 2.901, 11.588], [8.189, 4.099, 8.981], [2.093, 10.127, 10.669], [4.939, 6.423, 9.271], [7.787, 2.469, 3.781], [4.15, 2.637, 2.701], [4.5, 7.167, 1.433], [12.518, 2.328, 2.975], [14.183, 5.915, 4.936], [13.25, 11.952, 13.817], [3.735, 6.934, 5.732], [3.474, 11.815, 14.06], [11.426, 7.911, 13.564], [9.529, 11.109, 8.238], [4.081, 13.666, 10.811], [9.574, 13.589, 0.779], [1.173, 10.936, 6.538], [1.279, 0.422, 1.444], [9.949, 14.24, 5.069], [8.953, 7.845, 10.041], [6.136, 10.01, 7.268], [4.27, 12.221, 5.289], [6.494, 4.451, 0.467], [13.01, 12.573, 3.767], [11.304, 3.856, 6.191], [5.835, 10.349, 10.817]]}}, "run_times": ["melt and quench on a learned NEP in LAMMPS, and an anneal on PET-MAD-S 1.6, 6 runs (100 atoms): 661 to 875 s each on 4 vCPUs (Intel Xeon).", "r²SCAN+rVV10 relaxation in VASP, 6 runs (100 atoms): 600 to 1,211 s each on 16 vCPUs (AMD EPYC, Intel Xeon).", "r²SCAN response to a field in VASP, 3 runs (100 atoms): 1,623 to 5,382 s each on 16 vCPUs (AMD EPYC, Intel Xeon).", "r²SCAN+rVV10 force constants in VASP, 3 runs (100 atoms): 457 to 482 s each on 16 vCPUs (Intel Xeon).", "r²SCAN+rVV10 elastic constants in VASP, 6 runs (100 atoms): 609 to 1,728 s each on 16 vCPUs (AMD EPYC, Intel Xeon).", "HSE06 levels in VASP, 4 runs (100 atoms): 159 to 295 s each on 16 vCPUs (AMD EPYC, Intel Xeon).", "r²SCAN optical spectrum in VASP, 4 runs (100 atoms): 382 to 583 s each on 16 vCPUs (AMD EPYC, Intel Xeon).", "r²SCAN response to a field in VASP, with no result: 100 s on 16 vCPUs (AMD EPYC)."]}